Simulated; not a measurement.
{"formula": "Cu2SiTe4", "space_group": "P-42m", "property": "orbital make-up of the electronic states", "method": {"name": "r²SCAN+rVV10, with Löwdin's projections of the states", "program": "our DFT code", "known_error": "In our tests on 61 crystals, our DFT code and VASP agreed within 0.05 eV on a centre and 1 point on a share nine times in ten, but another choice of orbitals often changes a share by 10 to 60% of itself, and typically moves a centre by 0.1 eV, or by 0.3 for an early metal's d and 0.7 for a metal's p."}, "notes": ["Our DFT code projects the states on free atoms' orbitals, made orthogonal by Löwdin's method, and our own script averages over energy, so counts and shares are approximate.", "A shell's centre is the mean energy of the middle 80% of its filled states, over all its element's atoms, and its marks are the means around their 10% and 90% points. Its count includes its share of the bonds, so a formally empty shell has one too.", "Energies are from the Fermi level, and states are counted down to −12 eV, or −17 for Si 3p, Te 5s and Te 5p. A shell may have gaps between its marks, so its centre is a mean and needn't be a level. Weight in a distant band can pull a mark far out, and the centre too.", "Densities of states are of both spins, and are converged to about 5%, except beside narrow peaks and in dips. Those at the Fermi level are averaged over about 0.1 eV, so beside a steep edge they take in its tail.", "The rest of the states lies in shells that aren't named, such as most elements' outer s, or in no orbital, as between the atoms. Most metals' empty p shells aren't projected on, so their neighbours' counts and shares take in part of that weight.", "These states are calculated without spin–orbit coupling, which would split Te 5p."], "structure": {"cell": {"a": 5.918, "c": 5.407}, "sites": [["Cu", "2e", 0.5, 0, 0], ["Si", "1b", 0.5, 0.5, 0.5], ["Te", "4n", 0.2402, 0.2402, 0.2604]], "relaxed_in": "r²SCAN+rVV10", "starting_structure": "a calculated one from the Alexandria database"}, "values": {"filled_shells": {"Cu 3d": {"electrons_per_atom": 9.7, "centre_eV": -2.69, "lower_mark_eV": -3.7, "upper_mark_eV": -1.4}, "Si 3p": {"electrons_per_atom": 2.5, "centre_eV": null, "lower_mark_eV": null, "upper_mark_eV": -1.8}, "Te 5s": {"electrons_per_atom": 1.8, "centre_eV": -11.26, "lower_mark_eV": -12.6, "upper_mark_eV": -6.2}, "Te 5p": {"electrons_per_atom": 4.4, "centre_eV": -2.8, "lower_mark_eV": -5.4, "upper_mark_eV": -0.5}}, "states_at_the_fermi_level_per_eV_per_atom": 0.65, "mean_states_per_eV_per_atom_in_ranges_from_the_fermi_level": {"−1.5 to 0 eV": 0.71, "−0.3 to 0 eV": 0.76, "0 to 0.3 eV": 0.62, "0 to 1.5 eV": 0.2}, "shares_at_the_fermi_level_percent": {"Te 5p": 76, "Cu 3d": 17, "Si 3p": 2, "Te 5s": 1, "the rest": 4}, "states_at_the_fermi_level_per_eV_per_atom_of_its_element": {"Cu 3d": 0.4, "Si 3p": 0.071, "Te 5s": 0.009, "Te 5p": 0.87}}, "ground_state": {"method": "r²SCAN+rVV10", "program": "our DFT code", "energy_above_hull_meV_per_atom": 62, "magnetic_order": "none"}, "notes_on_the_results": {"notes": ["Part of Si 3p lies far down, among the s bands, which pull its lower mark down to −11.5 eV, and can pull its centre too, which comes out at −5.00 eV, so neither is given as a value.", "Within 1.5 eV of the Fermi level the density of states, per eV and atom and averaged over about 0.1 eV, is highest (1.11) at the lower end of that range. Unaveraged, it is under 0.002, as in a gap or a very light band, from about +0.68 to +1.13 eV."]}, "run_times": {"this_property": ["Our DFT code, r²SCAN+rVV10 single point with density of states (7 atoms, 252 k-points, 1,452-point k-mesh for the density of states): 34 s on 16 vCPUs (Intel Xeon)."]}}